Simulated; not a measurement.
{"formula": "Sr2ZnGa7", "space_group": "P-4m2", "property": "Bader charges", "method": {"name": "r²SCAN, with Bader's analysis of the density", "program": "our DFT code", "known_error": "In our tests on over 100 crystals, our DFT code's and VASP's mean charges of an element differed by 0.01 e in the median, and by about 0.3 e at most, in perchlorates, where our DFT code's match a calculation with all the electrons."}, "notes": ["Sites are numbered by element in the order of the structure's list, and are given only where an element's atoms differ by 0.05 e or more.", "A Bader charge is not an oxidation state: in a salt it's usually smaller, and in an alloy it also counts how the atoms share the space.", "Our own script averages the atoms' charges, and gives any maximum of the density on a bond between two like atoms of a non-metal or metalloid to those atoms.", "Electrons between the atoms, as in an electride, count as an atom's unless the density has a maximum there."], "structure": {"cell": {"a": 4.372, "c": 10.798}, "sites": [["Sr", "2g", 0, 0.5, 0.2483], ["Zn", "1a", 0, 0, 0], ["Ga", "1b", 0.5, 0.5, 0], ["Ga", "1c", 0.5, 0.5, 0.5], ["Ga", "1d", 0, 0, 0.5], ["Ga", "2g", 0, 0.5, 0.6347], ["Ga", "2g", 0, 0.5, 0.8685]], "relaxed_in": "r²SCAN", "starting_structure": "a calculated one from the Alexandria database"}, "values": {"mean_charges_e": {"Sr": 1.37, "Zn": -0.15, "Ga": -0.37}, "charges_of_unlike_sites_e": {"Ga1": -0.23, "Ga2": -0.23, "Ga3": -0.23, "Ga4": -0.45, "Ga5": -0.5}, "mean_basin_volumes_Å3": {"Sr": 19.2, "Zn": 18.7, "Ga": 21.3}}, "ground_state": {"method": "r²SCAN", "program": "our DFT code", "energy_above_hull_meV_per_atom": 0, "magnetic_order": "none"}, "run_times": {"this_property": ["Our DFT code, r²SCAN single point with Bader charges (10 atoms, 432 k-points): 35 s on 4 vCPUs (AMD EPYC)."]}}